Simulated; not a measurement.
{"formula": "La2ZnAl3", "space_group": "P6_3/mmc", "property": "orbital make-up of the electronic states", "method": {"name": "r²SCAN, with Löwdin's projections of the states", "program": "our DFT code", "known_error": "In our tests on 61 crystals, our DFT code and VASP agreed within 0.05 eV on a centre and 1 point on a share nine times in ten, but another choice of orbitals often changes a share by 10 to 60% of itself, and typically moves a centre by 0.1 eV, or by 0.3 for an early metal's d and 0.7 for a metal's p."}, "notes": ["Our DFT code projects the states on free atoms' orbitals, made orthogonal by Löwdin's method, and our own script averages over energy, so counts and shares are approximate.", "A shell's centre is the mean energy of the middle 80% of its filled states, over all its element's atoms, and its marks are the means around their 10% and 90% points. Its count includes its share of the bonds, so a formally empty shell has one too.", "In our tests against measurement (in arXiv:1505.05245 and arXiv:2007.11150), r²SCAN put the d states of Zn and Cd 1.6 to 3.2 eV too high.", "Energies are from the Fermi level, and states are counted down to −12 eV, or −17 for La 5d, Zn 3d and Al 3p. A shell may have gaps between its marks, so its centre is a mean and needn't be a level. Weight in a distant band can pull a mark far out, and the centre too.", "Densities of states are of both spins, and are converged to about 5%, except beside narrow peaks and in dips. Those at the Fermi level are averaged over about 0.1 eV, so beside a steep edge they take in its tail.", "The rest of the states lies in shells that aren't named, such as most elements' outer s, or in no orbital, as between the atoms. Most metals' empty p shells aren't projected on, so their neighbours' counts and shares take in part of that weight.", "The d shell of La is wide enough to take in part of the neighbours' states, so its weight in the filled states and at the Fermi level can be too high.", "The f shell of La is empty in the free atom, so its count is mixed in from other states, and its weight in the filled states and at the Fermi level depends much on the projection."], "structure": {"cell": {"a": 5.801, "c": 9.068}, "sites": [["La", "4f", "1/3", "2/3", 0.0789], ["Zn", "2a", 0, 0, 0], ["Al", "6h", 0.83, 0.66, 0.25]], "relaxed_in": "r²SCAN", "starting_structure": "a calculated one from the Alexandria database"}, "values": {"filled_shells": {"La 5d": {"electrons_per_atom": 2.5, "centre_eV": -2.04, "lower_mark_eV": -5.7, "upper_mark_eV": -0.4}, "La 4f": {"electrons_per_atom": 0.2, "centre_eV": -1.36, "lower_mark_eV": -4.0, "upper_mark_eV": -0.2}, "Zn 3d": {"electrons_per_atom": 9.9, "centre_eV": -7.4, "lower_mark_eV": -7.6, "upper_mark_eV": -7.2}, "Al 3p": {"electrons_per_atom": 2.2, "centre_eV": -2.66, "lower_mark_eV": -6.5, "upper_mark_eV": -0.7}}, "states_at_the_fermi_level_per_eV_per_atom": 0.4, "mean_states_per_eV_per_atom_in_ranges_from_the_fermi_level": {"−1.5 to 0 eV": 0.57, "−0.3 to 0 eV": 0.4, "0 to 0.3 eV": 0.55, "0 to 1.5 eV": 0.65}, "shares_at_the_fermi_level_percent": {"La 5d": 53, "Al 3p": 24, "La 4f": 6, "the rest": 16}, "states_at_the_fermi_level_per_eV_per_atom_of_its_element": {"La 5d": 0.64, "La 4f": 0.079, "Zn 3d": 0.011, "Al 3p": 0.19}}, "ground_state": {"method": "r²SCAN", "program": "our DFT code", "energy_above_hull_meV_per_atom": 34, "magnetic_order": "none"}, "notes_on_the_results": {"notes": ["Within 1.5 eV of the Fermi level the density of states, per eV and atom and averaged over about 0.1 eV, is highest (1.15) at the upper end of that range. Within 1.5 eV of the Fermi level it is lowest (0.28) at +0.90 eV."]}, "run_times": {"this_property": ["Our DFT code, r²SCAN single point with density of states (12 atoms, 196 k-points, 1,352-point k-mesh for the density of states): 20 s on 16 vCPUs (Intel Xeon)."]}}